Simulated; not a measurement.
{"formula": "SrBe2As2", "space_group": "P-3m1", "property": "spin–orbit splittings at the band edges", "method": {"name": "r²SCAN with spin–orbit coupling", "program": "dft", "known_error": "In our tests on 11 semiconductors with no atom heavier than tellurium, r²SCAN's split-off energies were typically 5% under the measured ones (in Carrier and Wei, arXiv:cond-mat/0403409), while its gaps are usually too narrow, and its spin splittings have had only one test against measurement (Sakano et al., arXiv:1205.3005)."}, "notes": ["The bands, and so the gap, were made self-consistent with spin–orbit coupling, with no atom moved.", "The crystal has an inversion, which with time reversal keeps every level twofold, so no band's spins are split."], "caution": "Some of these results are doubtful; see the notes after them.", "structure": {"cell": {"a": 3.945, "c": 7.095}, "sites": [["Sr", "1a", 0, 0, 0], ["Be", "2d", "1/3", "2/3", 0.3804], ["As", "2d", "1/3", "2/3", 0.7082]], "relaxed_in": "r²SCAN", "starting_structure": "a calculated one from the Open Quantum Materials Database"}, "values": {"r²SCAN_gap_without_the_coupling_eV": 0.89, "r²SCAN_gap_with_the_coupling_eV": 0.78, "valence_top_at": "Γ", "conduction_bottom_at": "M", "valence_spin_splitting_meV": 0, "valence_spin_splitting_coefficient_α_eV_Å": 0, "conduction_spin_splitting_meV": 0, "conduction_spin_splitting_coefficient_α_eV_Å": 0}, "ground_state": {"method": "r²SCAN", "program": "dft", "energy_above_hull_meV_per_atom": 15, "magnetic_order": "none"}, "notes_on_the_results": {"notes": ["Without the coupling, the valence edge at Γ has three levels within 423 meV. With it, the second pair of levels there lies 152 meV lower than the first, and the third 586 meV lower. The closest fit to one threefold level has a split-off energy of 314 meV. That doesn't count as a value, since levels so far apart may be unrelated, and fit by chance.", "Without the coupling, the conduction edge isn't a threefold level that lies clear of the other bands, so it gets no split-off energy.", "The remaining notes are on the crystal's structure and ground state.", "The crystal lies 15 meV per atom above another structure of this formula, one from OQMD in space group I4/mmm.", "At its size, the gap in r²SCAN is typically 20 to 40% too narrow, by our tests, and can be under half the real one."]}, "run_times": {"this_property": ["r²SCAN+SOC single point with band energies (5 atoms, 196 k-points, with a search for the band edges over many further k-points): 6 s on 16 vCPUs (Intel Xeon)."]}}